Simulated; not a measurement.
{"title": "Zn in place of Ga, by its depth in H-covered GaP(001)-2×2", "sort": "surface segregation", "process": "epitaxy on GaP from the vapour, or its doping, pretreatment or contamination", "equation": "Zn (deep) + Ga (shallow) → Zn (shallow) + Ga (deep)", "surface": "H-covered GaP(001)-2×2: rows of P dimers. One atom of each dimer bears H.", "series": [{"series": "surface segregation, as the crystal changes (dopant: Zn; its sublattice: cation sites; face: (001)-2×2; cover: H)", "what_changes": "the crystal", "here": "GaP"}, {"series": "surface segregation, as the dopant changes (its sublattice: cation sites; crystal: GaP; face: (001)-2×2; cover: H)", "what_changes": "the dopant", "here": "Zn"}], "method": {"slab": "The slab has 15 atomic layers, and was built at the bulk's r²SCAN+rVV10 lattice constants. Its lowest two layers are held, as is the underside's ending of H on three dangling bonds in four. The top's reconstruction and cover were chosen, and weren't tested against others. The dopant was relaxed from the lattice's sites. No other form, such as an interstitial, was searched for. For this record DFT relaxed all but the 28 held atoms of the slab's 136 (Ga₅₅ZnP₆₄H₁₆), in a periodic cell of 10.87 by 10.87 Å at 90° (1.18 nm²) that is 32.5 Å high.", "dft": "Plane-wave PAW DFT in our DFT code, with a cutoff of 510 eV (around which the plane waves fade out), a 2×2 mesh of k-points shifted from Γ by 0.5 and 0.5 of a step, Gaussian smearing of 0.02 eV and a dipole correction. Structures were converged on r²SCAN+rVV10's own forces, to 0.03 eV/Å unless a doubt says otherwise, by our optimiser, in which a learned potential only chooses the next point. Each energy is then a single point with a search for lower electronic states, magnetic ones included. The values in HSE06-D3(BJ), rev-vdW-DF2 and RPBE are such single points on r²SCAN+rVV10's structures, and not those methods' own minima or saddles. RPBE has no dispersion term, so can put a state that dispersion binds, as it does a large adsorbed molecule, far too high.", "search": "Each slab was relaxed by DFT from the built lattice, with no search for rebuilt forms, so a lower form may exist.", "warnings": "The optimiser's points go through the program's interface for dynamics, which can warn of a trajectory's energy whenever the search jumps to an unrelated structure. A real change of electronic state at a given structure shows against its single point, and is then listed as a doubt."}, "known_errors": ["This sort of step missed our check against measurements. Against 6 measured segregation enthalpies on Si(001) and Ge(001), r²SCAN+rVV10 was off by 0.29 eV on average (53% of their mean size), and too low in 4. On the same structures the error was 0.30 eV (53%) in HSE06-D3(BJ), 0.26 eV (47%) in rev-vdW-DF2, 0.28 eV (51%) in RPBE. Of 9 differences over 0.3 eV between those cases, r²SCAN+rVV10 had the right sign in 8, and was off by 0.39 eV (72%) on average. The references are all one laboratory's, from growth that may not have reached equilibrium, and no compound was checked.", "On our structures, mostly of non-metals, VASP's single points repeated 133 of r²SCAN+rVV10's barriers to 0.008 eV on average (1% of their mean size), and 159 reaction energies to 0.012 eV (1%). A finer k-mesh moved such values by under 0.01 eV on average (under 1%), and by 0.17 eV at most.", "Segregation energies can depend more on the k-mesh than that average, where the dopant gives a carrier. A dopant can also give its carrier to the surface's own states, and its energy then needn't have levelled off by the deep reference's layer.", "Energies are electronic ones, extrapolated to no smearing, with no zero-point, thermal or entropy terms and no spin–orbit coupling. They hold for this slab and coverage, and the slab's size wasn't varied for this case."], "values": [{"quantity": "segregation energy to the second atomic layer", "definition": "The neutral slab's energy with the Zn atom there, less that with it in the tenth atomic layer, so it's negative where the shallower site is favoured. There is one Zn atom to 118 Å² of the face, so neither state is the dilute bulk's. Where a layer has several such sites, the lowest counts.", "eV": {"r²SCAN+rVV10": -0.16, "HSE06-D3(BJ)": -0.25, "rev-vdW-DF2": -0.17, "RPBE": -0.22}, "agreement": "The slab's 3 methods with dispersion agree on the sign, and span 0.09 eV, or 56% of r²SCAN+rVV10's value. RPBE, without dispersion, has the same sign as r²SCAN+rVV10."}, {"quantity": "segregation energy to the fourth atomic layer", "definition": "As for the value before, at this site.", "eV": {"r²SCAN+rVV10": -0.16, "HSE06-D3(BJ)": -0.2, "rev-vdW-DF2": -0.17, "RPBE": -0.21}, "agreement": "The slab's 3 methods with dispersion agree on the sign, and span 0.04 eV, or 25% of r²SCAN+rVV10's value. RPBE, without dispersion, has the same sign as r²SCAN+rVV10."}, {"quantity": "segregation energy to the sixth atomic layer", "definition": "As for the value before, at this site.", "eV": {"r²SCAN+rVV10": 0.03, "HSE06-D3(BJ)": 0.02, "rev-vdW-DF2": 0.01, "RPBE": -0.01}, "agreement": "The slab's 3 methods with dispersion agree on the sign, and span 0.02 eV."}, {"quantity": "segregation energy to the eighth atomic layer", "definition": "As for the value before, at this site.", "eV": {"r²SCAN+rVV10": -0.01, "HSE06-D3(BJ)": -0.01, "rev-vdW-DF2": -0.02, "RPBE": -0.03}, "agreement": "The slab's 3 methods with dispersion agree on the sign, and span 0.01 eV."}], "notes": ["In HSE06-D3(BJ) the total moment of 5 of the states doesn't fit the number of electrons, since levels are partly filled over the k-points. A state with a gap may lie lower in that method."], "states": {"about": "All of these are r²SCAN+rVV10's, unless a key names another method. An atom's number is its place in the cell, and a bonded neighbour is any atom within about 1.3 times the sum of the covalent radii, which at a saddle can be a mere contact. Bader's charges are left out where their basins were doubtful, and on a slab with covalent bonds between like atoms, where their signs can mislead. Löwdin's are on another scale, and are too positive by the electrons that their orbitals miss, as their mean shows. A slab's gap and edges are those of the whole thin slab at its k-points, surface states and underside included, so they aren't the material's own. Those points omit Γ, so they can overstate even the slab's gap, and serve only to compare states. The dipole is the whole cell's, and is positive where its positive end is on top.", "each": [{"state": "Zn in the second atomic layer", "formula": "Ga₅₅ZnP₆₄H₁₆", "forms_relaxed_by_dft": 1, "bonded_neighbours_Å": {"Zn12": "P19 2.35, P18 2.37, P1 2.43, P4 2.46"}, "loewdin_charges_e": {"Zn12": 1.26, "mean of all atoms": 0.03}, "gap_eV": {"r²SCAN+rVV10": 0.0, "HSE06-D3(BJ)": 0.0}, "dipole_e_Å": -0.24, "positions_Å": "P1 3.55 1.94 26.10; P4 6.17 4.77 25.79; Zn12 5.29 2.79 24.64; P18 6.84 1.40 23.50; P19 4.15 4.08 23.05"}, {"state": "Zn in the fourth atomic layer", "formula": "Ga₅₅ZnP₆₄H₁₆", "forms_relaxed_by_dft": 2, "bonded_neighbours_Å": {"Zn28": "P36 2.36, P34 2.37, P20 2.41, P18 2.41"}, "loewdin_charges_e": {"Zn28": 1.27, "mean of all atoms": 0.03}, "gap_eV": {"r²SCAN+rVV10": 0.0, "HSE06-D3(BJ)": 0.0}, "dipole_e_Å": -0.25, "positions_Å": "P18 6.84 1.40 23.49; P20 9.55 4.12 23.49; Zn28 8.18 2.77 22.04; P34 9.49 1.46 20.54; P36 6.90 4.05 20.52"}, {"state": "Zn in the sixth atomic layer", "formula": "Ga₅₅ZnP₆₄H₁₆", "forms_relaxed_by_dft": 1, "bonded_neighbours_Å": {"Zn44": "P50 2.32, P51 2.35, P36 2.35, P33 2.35"}, "loewdin_charges_e": {"Zn44": 1.29, "mean of all atoms": 0.03}, "gap_eV": {"r²SCAN+rVV10": 0.0, "HSE06-D3(BJ)": 0.0}, "dipole_e_Å": -0.31, "positions_Å": "P33 4.18 1.34 20.54; P36 6.88 4.05 20.52; Zn44 5.51 2.72 19.16; P50 6.82 1.40 17.76; P51 4.12 4.11 17.87"}, {"state": "Zn in the eighth atomic layer", "formula": "Ga₅₅ZnP₆₄H₁₆", "forms_relaxed_by_dft": 2, "bonded_neighbours_Å": {"Zn62": "P68 2.34, P69 2.34, P51 2.36, P54 2.36"}, "loewdin_charges_e": {"Zn62": 1.29, "mean of all atoms": 0.03}, "gap_eV": {"r²SCAN+rVV10": 0.0, "HSE06-D3(BJ)": 0.0}, "dipole_e_Å": -0.3, "positions_Å": "P51 4.12 4.12 17.86; P54 6.82 6.82 17.86; Zn62 5.47 5.47 16.47; P68 6.81 4.13 15.09; P69 4.13 6.81 15.10"}, {"state": "Zn in the tenth atomic layer", "formula": "Ga₅₅ZnP₆₄H₁₆", "forms_relaxed_by_dft": 1, "bonded_neighbours_Å": {"Zn76": "P83 2.33, P82 2.34, P65 2.35, P68 2.35"}, "loewdin_charges_e": {"Zn76": 1.29, "mean of all atoms": 0.03}, "gap_eV": {"r²SCAN+rVV10": 0.0, "HSE06-D3(BJ)": 0.0}, "dipole_e_Å": -0.3, "positions_Å": "P65 4.10 1.41 15.09; P68 6.80 4.11 15.08; Zn76 5.46 2.74 13.72; P82 6.82 1.39 12.37; P83 4.13 4.11 12.38"}]}, "run_times": ["r²SCAN+rVV10 relaxation in our DFT code, with the learned potential PET-MAD choosing the steps, 7 runs (136 atoms): 630 to 2,176 s each on 16 vCPUs (AMD EPYC, Intel Xeon).", "r²SCAN+rVV10 single point in our DFT code, with a search for lower electronic states, 7 runs (136 atoms): 238 to 604 s each on 16 vCPUs (AMD EPYC, Intel Xeon, Intel Xeon 6975P-C).", "rev-vdW-DF2 single point in our DFT code, with a search for lower electronic states, 5 runs (136 atoms): 160 to 504 s each on 16 vCPUs (AMD EPYC, Intel Xeon, Intel Xeon 6975P-C).", "RPBE single point in our DFT code, with a search for lower electronic states, 5 runs (136 atoms): 133 to 331 s each on 16 vCPUs (AMD EPYC, Intel Xeon).", "HSE06-D3(BJ) single point in our DFT code, with a search for lower electronic states, 5 runs (136 atoms): 28 to 39 s each on one H100."]}